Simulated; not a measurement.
{"formula": "Ba2CuO4", "space_group": "I4/mmm", "property": "Raman spectrum", "method": {"name": "harmonic modes at Γ, from force constants by perturbation theory in r²SCAN", "program": "The DFT code, with our own scripts for the modes and their symmetries", "known_error": "In our tests on 8 metals, half of 23 measured Raman lines were met within 2.1%, but three were 13 to 15% off."}, "notes": ["Only a few kinds of bond are examined in naming a mode's motion, so it may also stretch others.", "The lines' areas aren't calculated.", "The k-points can move a metal's low modes far: in our tests a denser mesh raised one by half in one metal, and made a large imaginary one real in another."], "caution": "Some of these results are doubtful; see the notes after them.", "values": {"lines_allowed_by_symmetry": 4, "strongest_line_cm-1": null, "strongest_line_percent_of_area": null, "strongest_line_efficiency_1e-9_per_cm_per_sr": null, "total_efficiency_1e-9_per_cm_per_sr": null, "lines": [{"frequency_cm-1": 99, "symmetry": "Eg", "kinetic_energy_and_motion": "Ba 99%"}, {"frequency_cm-1": 162, "symmetry": "A1g", "kinetic_energy_and_motion": "Ba 100%"}, {"frequency_cm-1": 255, "symmetry": "Eg", "kinetic_energy_and_motion": "O 99%"}, {"frequency_cm-1": 453, "symmetry": "A1g", "kinetic_energy_and_motion": "O 100%; stretches Cu–O"}], "optical_modes_by_where_symmetry_allows_them": {"Raman": "2A1g + 2Eg", "infrared": "3A2u + 4Eu", "neither Raman nor infrared": "B2u"}}, "structure": {"cell": {"a": 4.007, "c": 12.924}, "sites": [["Ba", "4e", 0, 0, 0.3583], ["Cu", "2a", 0, 0, 0], ["O", "4c", 0, 0.5, 0], ["O", "4e", 0, 0, 0.1468]], "relaxed_in": "r²SCAN", "starting_structure": "a calculated one from the Alexandria database"}, "ground_state": {"method": "r²SCAN", "program": "dft", "energy_above_hull_meV_per_atom": 64, "magnetic_order": "none"}, "notes_on_the_results": {"notes": ["In r²SCAN the crystal has no gap, so any laser would be in resonance.", "A separate calculation of its harmonic spectrum, by frozen waves, found no imaginary mode at its own wavevectors.", "The remaining notes are on the crystal's structure and ground state.", "By the formula's charges, there are holes on its Cu or its anions, which r²SCAN may spread too far. So the real crystal may have moments or a gap, as most other salts with such holes do in our calculations."]}, "run_times": {"this_property": ["r²SCAN DFPT Γ-point phonons with their ground state (7 atoms, 864 k-points): 7.8 min on 16 vCPUs (Intel Xeon)."]}}